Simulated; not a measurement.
{"step": "SiHOC(CF3)(CHC(CF3)(O))* → hfac* + SiH*", "abbreviations": {"hfac": "hexafluoroacetylacetonate, C5HO2F6"}, "face": "Ir(100)", "about": "Part of a network of reactions for the thermal atomic layer deposition of Ir on itself. The slab was cut from the crystal at rev-vdW-DF2's lattice (a = 3.859 Å), and is 7.7 Å thick, with its lowest 60% of atoms held. In rev-vdW-DF2 its surface energy is 22% above that of the lowest face that was tried, (111). In rev-vdW-DF2's tests of this slab with Cl, CO and an adatom, a finer k-mesh than the energies' moved an energy of adsorption by up to 0.009 eV (0.5%), a wider cell (where the site was the same) by 0.02 eV (0.9%), and more held layers by 0.06 eV (3.3%), where the percentages are of those energies' mean size. This face is as it was cut. A real clean Ir(100) takes on a denser, nearly hexagonal top layer, which many adsorbates undo, and which wasn't calculated.", "method": "Plane-wave PAW DFT in our DFT code. rev-vdW-DF2 made the structures and vibrations, from starts that learned potentials proposed, and r²SCAN+rVV10, optB88-vdW and RPBE are single points on those structures. optB88-vdW is close kin to rev-vdW-DF2, so their agreement shows little, and RPBE has no dispersion, so it binds large fragments too weakly. A star marks what is adsorbed. Each fragment is alone in its cell on a clean face, where a film that grows is crowded and rough. Energies are electronic, with no zero-point energy unless they say so. The slab is Ir125, with its lowest 75 atoms held, in a cell of 1.86 nm² by 25 Å, with a dipole correction. Its k-mesh is 2×2 shifted for structures and 3×3 shifted for energies, which are extrapolated from a Gaussian smearing of 0.2 eV. Each energy had a search for lower electronic states. rev-vdW-DF2's also tested for a magnet, and the other methods have spin only where it found one. Wavenumbers are with the slab held still, so by the reduced mass the stretch of a bond to one of its atoms is too low, by up to about half where that atom is much the lighter. Reactants and products are each at their lowest found, and apart, from runs that aren't among those timed here. Atoms count as bonded within 1.22 times the sum of their covalent radii plus 0.1 Å, and hollows of different stacking aren't told apart.", "search": "The learned potential PET-MAD began 18 scans and 40 guesses with the bonds half made, and refined the lowest, which it also tried at 24 other places. Another learned potential climbed from 32 copies of the lowest tops. DFT tried 2 of the lowest paths, and a lower one may exist. Moves between sites and conformers are taken to be faster than the step. One calculator jumped between all these structures, which is the likely cause of any warning on its trajectory's energy.", "known_errors": ["Against 15 barriers of small molecules on Ru, Rh, Ir and NiAl, derived from measurements (three are those of functionals that match molecular beams, one of them RPBE), the mean absolute error was 0.41 eV (46% of the mean size) in rev-vdW-DF2, 0.50 (55%) in r²SCAN+rVV10, 0.35 (39%) in optB88-vdW and 0.16 (18%) in RPBE. On average rev-vdW-DF2 put the 7 from the gas 0.56 eV (77%) too low, the 5 splittings on the surface 0.29 eV (31%) too low and the 3 recombinations 0.28 eV (22%) too high. In rev-vdW-DF2, 29 differences between them of over 0.2 eV (0.87 on average) were 58% off, and 86% had the right sign. So rev-vdW-DF2 missed our pass mark (0.2 eV and 25%, with differences under 50% off and 85% right in sign). RPBE met it. Trends between faces are barely tested. No measured case had a halogen, a precursor or a large ligand, or was on Mo or a silicide.", "A random 162 steps were searched again on PET-MAD alone, about three times as hard and from another seed. In rev-vdW-DF2 its top was over 0.1 eV lower (about 14% of a typical barrier) in 24, and that much higher in 11. Only 10 of the lower ones were converged saddles that lead to the products, and those were at most 0.5 eV lower.", "As a test of the program alone, VASP made r²SCAN+rVV10 single points on the same structures for 1099 steps of smaller fragments without spin. Its barriers differed from our DFT code's by a mean 0.004 eV (0.6% of their mean size), and by at most 0.03."], "outcome": "The top is a saddle that was converged on DFT's forces, with a negative curvature along its mode. DFT relaxations from its two sides gave the structures before and after it. Those could stop at 0.05 eV/Å, so either may be a shelf and no true minimum.", "top_above_the_reactants_eV": {"rev-vdW-DF2": 0.4, "r²SCAN+rVV10": 0.44, "optB88-vdW": 0.45, "RPBE": 0.41, "range": "0.05 eV, 12% of their mean size (0.05 eV without RPBE)"}, "reaction_energy_eV": {"rev-vdW-DF2": -0.68, "r²SCAN+rVV10": -0.81, "optB88-vdW": -0.57, "RPBE": -0.76, "range": "0.24 eV, 34% of their mean size (0.24 eV without RPBE)", "signs": "agree"}, "rates": {"about": "By transition-state theory, at kT/h over the highest in free energy of the top and the two sides, with no tunnelling, diffusion or count of equivalent paths. Where two fragments meet, a constant is per site, and is to be multiplied by both coverages. The adsorbate's atoms vibrate harmonically on a rigid slab, with imaginary modes and those under 50 cm⁻¹ raised to that, which understates the entropy of what is loosely bound.", "°C": [200, 300, 400], "forward": {"rev-vdW-DF2_zero_point_change_to_the_top_eV": -0.04, "rev-vdW-DF2_prefactor_over_the_top_at_300_°C_per_s": "3.9e+12", "log10_rate_constant_per_s": {"rev-vdW-DF2": [8.7, 9.4, 9.9], "r²SCAN+rVV10": [8.3, 9.1, 9.6], "optB88-vdW": [8.2, 9.0, 9.5], "RPBE": [8.5, 9.3, 9.8], "range": [0.5, 0.4, 0.4], "range_without_RPBE": [0.5, 0.4, 0.4]}}, "backward": {"rev-vdW-DF2_zero_point_change_to_the_top_eV": -0.01, "rev-vdW-DF2_prefactor_over_the_top_at_300_°C_per_s": "4.2e+12", "log10_rate_constant_per_s": {"rev-vdW-DF2": [1.2, 3.2, 4.6], "r²SCAN+rVV10": [-0.5, 1.8, 3.4], "optB88-vdW": [1.9, 3.8, 5.1], "RPBE": [0.2, 2.4, 3.9], "range": [2.4, 2.0, 1.7], "range_without_RPBE": [2.4, 2.0, 1.7]}}}, "in_rev-vdW-DF2": {"apart": {"SiHOC(CF3)(CHC(CF3)(O))*": "O to 1 Ir; C to 1 Ir (×2); C to 2 Ir; Si to 2 Ir", "hfac*": "O to 1 Ir (×2); C to 1 Ir (×2); C to 2 Ir", "SiH*": "Si to 4 Ir"}, "along_the_path": {"before": {"eV_against_the_top_on_the_structures_mesh": -0.4, "parting_O6–Si7_Å": 1.68, "bonded": "O to 1 Ir; C to 1 Ir (×2); C to 2 Ir; Si to 2 Ir"}, "top": {"eV_against_the_top_on_the_structures_mesh": 0.0, "parting_O6–Si7_Å": 1.81, "bonded": "O to 1 Ir; C to 1 Ir (×3); Si to 4 Ir"}, "after": {"eV_against_the_top_on_the_structures_mesh": -0.74, "parting_O6–Si7_Å": 2.75, "bonded": "O to 1 Ir (×2); C to 1 Ir (×2); C to 2 Ir; Si to 4 Ir"}}, "at_the_top": {"bonds_to_the_slab_Å": {"O1–Ir(s)": [2.01], "C2–Ir(s)": [2.14], "C3–Ir(s)": [2.27], "C5–Ir(s)": [2.14], "Si7–Ir(s)": [2.33, 2.38, 2.98, 2.99]}, "own_bonds_Å": {"O1–C2": 1.36, "C2–C3": 1.49, "C3–C5": 1.46, "C5–O6": 1.39, "O6–Si7": 1.81, "Si7–H8": 1.49, "C5–C9": 1.54, "C9–F10": 1.36, "C9–F11": 1.35, "C9–F12": 1.36, "C2–C13": 1.54, "C13–F14": 1.36, "C13–F15": 1.35, "C13–F16": 1.35}, "bader_charge_e": -0.01, "bader_charges_e": {"O1": -0.93, "C2": 0.53, "C3": -0.11, "C5": 0.48, "O6": -1.19, "Si7": 1.94, "C9": 1.76, "F10": -0.61, "F11": -0.64, "F12": -0.64, "C13": 1.76, "F14": -0.61, "F15": -0.64, "F16": -0.64}, "work_function_eV": {"clean": 5.81, "with_it": 5.84}, "d_band_centre_of_the_bonded_atoms_when_clean_eV": -2.03, "largest_move_of_a_slab_atom_Å": 0.18, "wavenumbers_cm-1": "100i 48 57 62 65 77 93 114 168 179 205 228 235 257 293 304 366 384 392 415 460 473 481 508 516 548 578 604 655 688 707 750 776 799 909 966 974 1065 1080 1095 1107 1145 1160 1189 1206 1354 2169 3076", "structure_Å": "O1 0.00 0.00 1.98; C2 0.08 1.36 2.03; C3 1.41 2.02 2.06; H4 1.37 3.03 2.49; C5 2.73 1.39 2.16; O6 2.81 0.01 2.30; Si7 3.96 -1.29 1.77; H8 4.03 -2.03 3.06; C9 3.66 2.05 3.18; F10 3.28 1.71 4.43; F11 3.65 3.40 3.11; F12 4.95 1.64 3.03; C13 -0.86 1.88 3.13; F14 -0.44 1.44 4.34; F15 -0.89 3.24 3.19; F16 -2.13 1.45 2.97; Ir(s) -0.18 -0.58 0.06; Ir(s) -0.19 2.18 0.08; Ir(s) 2.64 2.18 0.17; Ir(s) 5.30 -3.29 0.01; Ir(s) 5.34 -0.56 0.04; Ir(s) 2.59 -3.30 0.03; Ir(s) 2.53 -0.62 -0.01"}}, "notes": ["Whatever has over nine atoms other than H is in a wider cell than the rest. Each energy is taken against its own cell's clean slab."], "run_times": ["a search for a fragment's poses with the learned potential PET-MAD (141 atoms): 1,483 s on 16 vCPUs (AMD EPYC).", "a search for a step's saddles with the learned potential PET-MAD (141 atoms): 2,726 s on 16 vCPUs (Intel Xeon).", "rev-vdW-DF2 search for a saddle and its ends in our DFT code, with the learned potential PET-MAD choosing the steps (141 atoms): 3,376 s on 16 vCPUs (Intel Xeon).", "rev-vdW-DF2 relaxation of a slab in our DFT code (125 atoms): 186 s on 16 vCPUs (Intel Xeon).", "a run of our DFT code that needed more memory, 2 runs (125 to 141 atoms): 251 to 450 s each on 16 vCPUs (AMD EPYC, Intel Xeon).", "rev-vdW-DF2 single point on a slab in our DFT code, with a search for lower electronic states, 2 runs (125 to 141 atoms): 434 to 863 s each on 32 vCPUs (AMD EPYC, Intel Xeon).", "r²SCAN+rVV10 single point on a slab in our DFT code, with a search for lower electronic states, 2 runs (125 to 141 atoms): 405 to 495 s each on 16 vCPUs (AMD EPYC).", "optB88-vdW single point on a slab in our DFT code, with a search for lower electronic states, 2 runs (125 to 141 atoms): 155 to 410 s each on 16 vCPUs (AMD EPYC, Intel Xeon).", "RPBE single point on a slab in our DFT code, with a search for lower electronic states, 2 runs (125 to 141 atoms): 194 to 231 s each on 16 vCPUs (AMD EPYC, Intel Xeon).", "rev-vdW-DF2 single point on a slab in our DFT code, with a search for lower electronic states (125 atoms): 291 s on 16 vCPUs (Intel Xeon).", "searches for saddles and their ends with a learned potential, and not DFT (141 atoms): 28 s on one shared H100.", "rev-vdW-DF2 force constants of an adsorbate by finite differences in our DFT code, 3 runs (141 atoms): 1,229 to 3,508 s each on 16 vCPUs (AMD EPYC, Intel Xeon)."]}